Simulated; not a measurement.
{"formula": "Y3Si4", "space_group": "Cmcm", "property": "electric field gradients and quadrupole couplings", "method": {"name": "r²SCAN", "program": "dft", "known_error": "In our tests on 74 crystals, 83 quadrupole couplings of various elements lay typically 10% from the measured ones, and within 25% four times in five, though small ones can be far off."}, "notes": ["The gradients are for atoms at rest. Vzz is the tensor's principal value of largest size. A site's number counts its element's sites in the structure's order."], "caution": "Some of these results are doubtful; see the notes after them.", "values": {"sites": {"Y1": {"Vzz_1e21_V_per_m2": 3.32, "asymmetry": 0.51}, "Y2": {"Vzz_1e21_V_per_m2": 1.94, "asymmetry": 0.91}, "Si1": {"Vzz_1e21_V_per_m2": -6.34, "asymmetry": 0.67, "Vzz_axis": "at 88° to its shortest bond (to Si)"}, "Si2": {"Vzz_1e21_V_per_m2": 1.62, "asymmetry": 0.89, "Vzz_axis": "along c"}, "Si3": {"Vzz_1e21_V_per_m2": -4.47, "asymmetry": 0.8, "Vzz_axis": "at 85° to its shortest bond (to Si)"}}}, "structure": {"cell": {"a": 3.995, "b": 10.528, "c": 13.698}, "sites": [["Y", "4c", 0, 0.024, 0.25], ["Y", "8f", 0, 0.3184, 0.0983], ["Si", "4a", 0, 0, 0], ["Si", "4c", 0, 0.7443, 0.25], ["Si", "8f", 0, 0.3938, 0.6068]], "relaxed_in": "r²SCAN", "starting_structure": "a calculated one, made by putting other elements into a structure from the Materials Project or the Crystallography Open Database and relaxing it with the learned potential PET-OMat"}, "ground_state": {"method": "r²SCAN", "program": "dft", "energy_above_hull_meV_per_atom": 43, "magnetic_order": "none"}, "notes_on_the_results": {"notes": ["By Löwdin's projections, Si1's p orbital along the axis of Vzz holds 1.16 electrons, and the two across it 0.80 each on average; Si2's p orbital along the axis of Vzz holds 0.92 electrons, and the two across it 1.07 each on average; Si3's p orbital along the axis of Vzz holds 1.19 electrons, and the two across it 0.92 each on average. These counts move charge from anions to cations, so they compare only between sites with like neighbours, and to about 0.03 electron. In our tests such counts followed large changes of a gradient, but not always those of about 10%.", "At Y1 and Y2, a coarser mesh of k-points may change the gradient by up to a quarter, or by 0.04 × 10²¹ V/m² where it is small.", "Where the asymmetry is near 1, Vzz's sign and axis say little."]}, "run_times": {"this_property": ["r²SCAN single point with electric field gradients, 2 runs (14 atoms): 6 s (300 k-points) and 9 s (648 k-points) on 16 vCPUs (AMD EPYC).", "r²SCAN single point (14 atoms, 300 k-points): 9 s on 16 vCPUs (AMD EPYC).", "Together these used 6.4 vCPU-minutes."]}}